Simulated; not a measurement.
{"series": "Hf0.5Zr0.5O2, in a cell of 32 formula units, as a (101) film", "what_changes": "the strain", "about": "These values are gathered from the members' own records, and the series may have further members that aren't given here. A pair of members is compared in the methods that have both. The methods disagree on it if two put it in opposite orders, each by more than any stated margin, and it's otherwise too close to tell if one is within that margin. Signs are counted likewise. A percentage is null where the mean size is within the margin. Agreement between methods doesn't show that they're right.", "quantities": [{"quantity": "the monoclinic (P2₁/c) phase's energy over that of the polar phase in the film's named orientation, in meV per formula unit"}, {"quantity": "the tetragonal (P4₂/nmc) phase's energy over that of the polar phase in the film's named orientation, in meV per formula unit"}, {"quantity": "the best-oriented polar phase's energy over that of the polar phase in the film's named orientation, in meV per formula unit"}, {"quantity": "the polar phase's gap, in eV", "methods_and_checks": ["DFT, from structures that the learned potential PET-MAD proposed. Each semilocal functional has its own relaxations, and any other method is a single point on those of r²SCAN+rVV10. A film is a bulk cell, strained from its own composition's stress-free polar phase. The gap counts a defect's level. The nearest checks against measurements follow. The HSE06 gap, against a film of Hf0.5Zr0.5O2: 6% too high on 1 value (mark 10%). This met our marks."], "agreement": {"margin": 0.03, "all methods": {"on_each_pair's_order": {"agree": 13, "disagree": 0, "too_close_to_tell": 8}}}}, {"quantity": "the barrier to uniform reversal by the tetragonal structure, in meV per formula unit"}, {"quantity": "the barrier to uniform reversal across the cation planes, in meV per formula unit"}, {"quantity": "the barrier on the lowest free path found, in meV per formula unit"}, {"quantity": "the polarisation that reverses by the tetragonal structure, in μC/cm²", "methods_and_checks": ["DFT, from structures that the learned potential PET-MAD proposed. Each semilocal functional has its own relaxations, and any other method is a single point on those of r²SCAN+rVV10. A film is a bulk cell, strained from its own composition's stress-free polar phase. The nearest checks against measurements follow, for r²SCAN+rVV10. The polarisation by the tetragonal route, against spontaneous ones inferred from Y-doped HfO2 films: 12% off on 3 values (mark 20%). This met our marks. That polarisation, against √3 times the remanent one of (111) HfO2 films with Ce, Y or Zr: 2.1 times as large on 5 values (mark 20%); the changes are 46% off; 2 of 2 go the right way. This missed our marks. A remanent value counts only the part of a film that is polar and switches."]}, {"quantity": "the polarisation that reverses across the cation planes, in μC/cm²", "methods_and_checks": ["DFT, from structures that the learned potential PET-MAD proposed. Each semilocal functional has its own relaxations, and any other method is a single point on those of r²SCAN+rVV10. A film is a bulk cell, strained from its own composition's stress-free polar phase. The nearest checks against measurements follow, for r²SCAN+rVV10. The polarisation by the tetragonal route, against spontaneous ones inferred from Y-doped HfO2 films: 12% off on 3 values (mark 20%). This met our marks. That polarisation, against √3 times the remanent one of (111) HfO2 films with Ce, Y or Zr: 2.1 times as large on 5 values (mark 20%); the changes are 46% off; 2 of 2 go the right way. This missed our marks. A remanent value counts only the part of a film that is polar and switches."]}]}